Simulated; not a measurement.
{"formula": "Sr3ScRu2O9", "space_group": "P-3m1", "property": "electric field gradients and quadrupole couplings", "method": {"name": "r²SCAN", "program": "dft", "known_error": "In our tests on 74 crystals, none a known magnet or with a U, 83 quadrupole couplings lay typically 10% from the measured ones, but small ones can be far off, and in four salts with nearly degenerate d orbitals Fe's Mössbauer splittings were mostly 1.6 to 3 times too large."}, "notes": ["The gradients are for atoms at rest. Vzz is the tensor's principal value of largest size. A coupling is the size of eQVzz/h, for the isotope's tabulated quadrupole moment Q (Stone, IAEA, INDC(NDS)-0833, 2021). A site's number counts its element's sites in the structure's order.", "The gradients are those of the magnetic state, whose order, uneven filling of the orbitals or slight distortion can give a site a gradient or an asymmetry that the structure's symmetry forbids. Where it makes a site's atoms differ, the largest is given. An NQR line leaves out the hyperfine field of that order, which would split it.", "The remaining notes are on the crystal's structure and ground state.", "Without a U, r²SCAN can turn an insulating oxide or halide with moments into a metal.", "r²SCAN can give a metal moments that are too large, or that the real one lacks, and can choose the wrong order."], "caution": "Some of these results are doubtful; see the notes after them.", "structure": {"cell": {"a": 5.617, "c": 6.888}, "sites": [["Sr", "1a", 0, 0, 0], ["Sr", "2d", "1/3", "2/3", 0.3324], ["Sc", "1b", 0, 0, 0.5], ["Ru", "2d", "1/3", "2/3", 0.834], ["O", "3e", 0.5, 0, 0], ["O", "6i", 0.1714, 0.8286, 0.6735]], "relaxed_in": "r²SCAN", "starting_structure": "a calculated one from the Alexandria database"}, "values": {"sites": {"Sr1": {"Vzz_1e21_V_per_m2": -0.72, "asymmetry": 0.0, "isotope": "87Sr", "quadrupole_coupling_size_MHz": 5.28, "highest_NQR_line_MHz": 0.881}, "Sr2": {"Vzz_1e21_V_per_m2": 0.42, "asymmetry": 0.0, "isotope": "87Sr", "quadrupole_coupling_size_MHz": 3.1, "highest_NQR_line_MHz": 0.517}, "Sc": {"Vzz_1e21_V_per_m2": -0.21, "asymmetry": 0.0, "Vzz_axis": "along c", "isotope": "45Sc", "quadrupole_coupling_size_MHz": 1.14, "highest_NQR_line_MHz": 0.244}, "Ru": {"Vzz_1e21_V_per_m2": null}, "O1": {"Vzz_1e21_V_per_m2": 8.57, "asymmetry": 0.0, "isotope": "17O", "quadrupole_coupling_size_MHz": 5.3, "highest_NQR_line_MHz": 1.59}, "O2": {"Vzz_1e21_V_per_m2": 6.31, "asymmetry": 0.0, "isotope": "17O", "quadrupole_coupling_size_MHz": 3.9, "highest_NQR_line_MHz": 1.17}}}, "ground_state": {"method": "r²SCAN", "program": "dft", "energy_above_hull_meV_per_atom": 9, "magnetic_order": "antiferromagnetic"}, "notes_on_the_results": {"notes": ["In 10²¹ V/m², Vzz comes out as −0.37 (asymmetry 0.00) at Ru. That isn't given as a value, since it changes much with the k-points.", "At Sr1, Sr2, O1 and O2, a coarser mesh of k-points may change the gradient by up to a quarter, or by 0.04 × 10²¹ V/m² where it is small.", "The remaining notes are on the crystal's structure and ground state.", "The crystal lies 9 meV per atom above another structure of this formula, one built by analogy with a form of Sr₃CaRu₂O₉, in space group P2_1/c.", "The Ru ions lie on a symmetry axis and, by a rough count from the net moment, may have their d level partly filled, and no run started from a Jahn–Teller distortion that alternates from ion to ion. So r²SCAN could have missed a gap that needs such a distortion, or an order of the orbitals or charges.", "The ground state leaves out spin–orbit coupling, which is strong on Ru, and can change or remove the moments, and with them the order and any gap."]}, "run_times": {"this_property": ["r²SCAN single point with electric field gradients, 2 runs (30 atoms, spin-polarised): 21 s (144 k-points) and 25 s (243 k-points) on 16 vCPUs (AMD EPYC)."]}}